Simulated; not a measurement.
{"formula": "SiSe2", "space_group": "Ibam", "property": "relaxed structure and ground state", "method": {"name": "PBE", "program": "dft", "in_general": "The crystal is relaxed with density functional theory in a plane-wave PAW code, using PBE, a GGA functional, with spin. DFT starts from a learned potential's guess (PET-MAD or PET-OMat) where that lies near the starting structure, and from the starting structure too where the guess goes far. A few collinear magnetic orders are tried wherever a moment survives, and the relaxation keeps the starting symmetry unless such an order lowers it. All this is at 0 K, for perfectly ordered crystals, without zero-point energy, spin–orbit coupling, a Hubbard U or long-range dispersion forces."}, "caution": "Some of these results are doubtful; see the notes after them.", "values": {"volume_Å3_per_atom": 36.88, "density_g_per_cm3": 2.79, "formation_energy_eV_per_atom": -0.459, "band_gap_eV": 2.21, "least_direct_gap_eV": 2.37, "magnetic_order": "none"}, "structure": {"cell": {"a": 6.624, "b": 11.261, "c": 5.933}, "sites": [["Si", "4a", 0, 0, 0.25], ["Se", "8j", 0.189, 0.1099, 0]], "relaxed_in": "PBE", "starting_structure": "a measured one from the Crystallography Open Database", "before_relaxation": {"space_group": "Ibam", "cell": {"a": 5.998, "b": 9.669, "c": 5.851}, "sites": [["Si", "4a", 0, 0, 0.25], ["Se", "8j", 0.2116, 0.1234, 0]]}}, "measured": ["Measured at an unlisted temperature: a = 5.998 Å, b = 9.669 Å and c = 5.851 Å (Peters and Krebs, Acta Crystallographica B 38, 1270, 1982; COD 2107125). The relaxed volume is 30.4% larger. In the measured cell, the relaxed fractional coordinates put every atom within 0.19 Å of its measured place."], "notes_on_the_results": {"notes": ["Relaxed SiSe₂: space group Ibam, 6 atoms in the primitive cell, 36.88 Å³ per atom, 2.79 g/cm³", "Neighbours: Si has 4 Se at 2.30 Å [SiSe₄ tetrahedron, angles 100 to 115°]. Se has 2 Si at 2.30 Å (80° apart). The shortest Si–Si distance is 2.97 Å.", "The strongest bonds, judged by their lengths, form chains, and the shortest contact between those is Se–Se at 4.41 Å.", "Formation energy: −0.459 eV per atom, from Si (space group Fd-3m) and trigonal Se (space group P3_121).", "Magnetism: no moments survive from a start with parallel spins.", "Band gap (PBE): 2.21 eV, indirect, from a point near k = (0.57, 0, 0) to a point near k = (0, 1, 0.25). The least direct gap is 2.37 eV, at the zone-boundary point k = (0, 1, 0). Here k is in the reciprocal axes of the conventional cell."], "on_the_method": {"caveats": ["Its layers, chains or molecules are all but unbound in this functional, so its volume probably depends on where the relaxation stopped."]}}, "run_times": {"this_calculation": ["PBE single point (6 atoms, 48 k-points, spin-polarised): 6 s on 4 vCPUs (Intel Xeon).", "PBE relaxation, 3 runs (6 atoms): from 5 s (48 k-points, 2 steps) to 14 s (48 k-points, 10 steps) on 4 vCPUs, summing to 29 s.", "PBE single point with band energies, 3 runs (6 atoms, 48 k-points): from 5 s (bands at 20 k-points) to 8 s (bands at 66 k-points) on 4 vCPUs (Intel Xeon), summing to 19 s.", "Together these used 3.6 vCPU-minutes."]}}